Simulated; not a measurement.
{"formula": "Y2CuGe", "space_group": "Amm2", "property": "electric field gradients and quadrupole couplings", "method": {"name": "r²SCAN", "program": "dft", "known_error": "In our tests on 74 crystals, 83 quadrupole couplings of various elements lay typically 10% from the measured ones, and within 25% four times in five, though small ones can be far off."}, "notes": ["The gradients are for atoms at rest. Vzz is the tensor's principal value of largest size. A coupling is the size of eQVzz/h, for the isotope's tabulated quadrupole moment Q (Stone, IAEA, INDC(NDS)-0833, 2021). A site's number counts its element's sites in the structure's order."], "caution": "Some of these results are doubtful; see the notes after them.", "values": {"sites": {"Y1": {"Vzz_1e21_V_per_m2": 0.72, "asymmetry": 0.77}, "Y2": {"Vzz_1e21_V_per_m2": 2.72, "asymmetry": 0.7}, "Cu": {"Vzz_1e21_V_per_m2": 2.88, "asymmetry": 0.53, "Vzz_axis": "along b", "isotope": "63Cu", "quadrupole_coupling_size_MHz": 15.3, "highest_NQR_line_MHz": 8.0}, "Ge": {"Vzz_1e21_V_per_m2": -4.02, "asymmetry": 0.16, "isotope": "73Ge", "quadrupole_coupling_size_MHz": 19.1, "highest_NQR_line_MHz": 3.17}}}, "structure": {"cell": {"a": 4.126, "b": 4.073, "c": 10.747}, "sites": [["Y", "2a", 0, 0, 0], ["Y", "2b", 0.5, 0, 0.2764], ["Cu", "2a", 0, 0, 0.7108], ["Ge", "2b", 0.5, 0, 0.5635]], "relaxed_in": "r²SCAN", "starting_structure": "a calculated one from the Open Quantum Materials Database"}, "ground_state": {"method": "r²SCAN", "program": "dft", "energy_above_hull_meV_per_atom": 37, "magnetic_order": "none"}, "notes_on_the_results": {"notes": ["By Löwdin's projections, Cu's d orbitals hold 9.67 electrons, and dxy + dx²−y² − (dxz + dyz)/2 − dz² is 0.00, with z along the axis of Vzz. These counts move charge from anions to cations, so they compare only between sites with like neighbours, and to about 0.03 electron. A positive imbalance makes Vzz more positive, but uneven p orbitals, which aren't counted, often outweigh it.", "At Y1, Y2 and Ge, a coarser mesh of k-points may change the gradient by up to a quarter, or by 0.04 × 10²¹ V/m² where it is small."]}, "run_times": {"this_property": ["r²SCAN single point with electric field gradients, 2 runs (4 atoms): 23 s (4,500 k-points) and 50 s (11,520 k-points) on 16 vCPUs (AMD EPYC).", "r²SCAN single point (4 atoms, 2,304 k-points): 49 s on 4 vCPUs (AMD EPYC).", "Together these used 23 vCPU-minutes."]}}